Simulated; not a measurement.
{"formula": "Mg6IrGa2", "space_group": "P-62m", "property": "electric field gradients and quadrupole couplings", "method": {"name": "r²SCAN", "program": "dft", "known_error": "These runs use's own PAW data, which differ from the ground state's."}, "notes": ["The gradients are for atoms at rest. Vzz is the tensor's principal value of largest size. A coupling is the size of eQVzz/h, for the isotope's tabulated quadrupole moment Q (Stone, IAEA, INDC(NDS)-0833, 2021). A site's number counts its element's sites in the structure's order.", "Spin–orbit coupling is left out, which can move the gradients at and beside Ir. In our tests it moved some heavy elements' by next to nothing, and Bi's in Bi₂Se₃ by over half."], "caution": "Some of these results are doubtful; see the notes after them.", "structure": {"cell": {"a": 7.807, "c": 3.187}, "sites": [["Mg", "3f", 0.3676, 0, 0], ["Mg", "3g", 0.7291, 0, 0.5], ["Ir", "1a", 0, 0, 0], ["Ga", "2d", "1/3", "2/3", 0.5]], "relaxed_in": "r²SCAN", "starting_structure": "a guess, made by putting other elements into a known structure and scaling its cell"}, "values": {"sites": {"Mg1": {"Vzz_1e21_V_per_m2": -0.74, "asymmetry": 0.56, "isotope": "25Mg", "quadrupole_coupling_size_MHz": 3.55, "highest_NQR_line_MHz": 1.01}, "Mg2": {"Vzz_1e21_V_per_m2": 1.15, "asymmetry": 0.76, "isotope": "25Mg", "quadrupole_coupling_size_MHz": 5.55, "highest_NQR_line_MHz": 1.53}, "Ir": {"Vzz_1e21_V_per_m2": -1.48, "asymmetry": 0.0, "Vzz_axis": "along c", "isotope": "191Ir", "quadrupole_coupling_size_MHz": 29.1, "highest_NQR_line_MHz": 14.6}, "Ga": {"Vzz_1e21_V_per_m2": 7.92, "asymmetry": 0.0, "isotope": "69Ga", "quadrupole_coupling_size_MHz": 32.7, "highest_NQR_line_MHz": 16.4}}}, "ground_state": {"method": "r²SCAN", "program": "dft", "energy_above_hull_meV_per_atom": 36, "magnetic_order": "none"}, "notes_on_the_results": {"notes": ["At Ir, a coarser mesh of k-points changes the gradient by 12%.", "By Löwdin's projections in the DFT code, Ir's d orbitals hold 8.77 electrons, and dxy + dx²−y² − (dxz + dyz)/2 − dz² is +0.15, with z along the axis of Vzz. These counts move charge from anions to cations, so they compare only between sites with like neighbours, and to about 0.03 electron. A positive imbalance makes Vzz more positive, but uneven p orbitals, which aren't counted, often outweigh it.", "The gradient at Ir is less sure than the known error says.", "At Mg1, Mg2 and Ga, a coarser mesh of k-points may change the gradient by up to a quarter, or by 0.04 × 10²¹ V/m² where it is small."]}, "run_times": {"this_property": ["r²SCAN single point with electric field gradients (9 atoms, 3,146 k-points): 57 s on 4 vCPUs (Intel Xeon).", "r²SCAN single point with electric field gradients on a coarser k-mesh as a check (9 atoms, 1,280 k-points): 39 s on 4 vCPUs (Intel Xeon).", "r²SCAN single point (9 atoms, 784 k-points): 27 s on 4 vCPUs (AMD EPYC).", "Together these used 8.2 vCPU-minutes."]}}